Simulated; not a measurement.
{"formula": "InTe", "space_group": "Fm-3m", "property": "the optical frequencies, with the atoms that move in each", "method": {"name": "lattice dynamics at Γ, starting from the crystal as relaxed in r²SCAN0", "program": "our DFT code", "run_in": "r²SCAN0", "as_run": ["Our DFT code calculated the vibrations at Γ from displacements in r²SCAN0, for the relaxed crystal. No second code here has checked a metal's vibrations in a hybrid."], "in_general": "The harmonic frequencies at the zone centre of the primitive cell are calculated in the ground state's own method and magnetic order, for a metal or an insulator. They leave out the longitudinal shift, anharmonicity and the rest of the zone, so they can't show that a crystal is stable. Against 15 or more crystals' measurements, r²SCAN's and HSE06's highest frequency was typically 2 or 3% off, more if soft. Our DFT code gives the force constants, or VASP the forces on displaced atoms, from which our own scripts take them. The scripts impose the crystal's symmetry and the acoustic sum rule, and find the modes."}, "structure": {"cell": {"a": 6.201}, "sites": [["In", "4a", 0, 0, 0], ["Te", "4b", 0.5, 0.5, 0.5]], "relaxed_in": "r²SCAN0", "starting_structure": "a measured one from the Crystallography Open Database"}, "values": {"lowest_optical_vibration_at_Γ_in_cm⁻¹": 80, "highest_vibration_at_Γ_without_the_longitudinal_shift_in_cm⁻¹": 80}, "notes_on_the_results": {"notes": ["Our DFT code calculated the vibrations at Γ from displacements in r²SCAN0, for the relaxed crystal. No second code here has checked a metal's vibrations in a hybrid.", "Optical vibrations at Γ in cm⁻¹: 80 (×3). Its kinetic energy is 53% In and 47% Te.", "Each element's frequency in cm⁻¹, if one of its atoms moved in every primitive cell, all in step, with the other atoms held, as a root mean square over sites and directions: In 58 and Te 55. The root mean square of all the frequencies at Γ, with the three acoustic ones as zero, is 57 cm⁻¹."]}, "run_times": {"this_calculation": ["Our DFT code, r²SCAN0 finite-difference Γ-point phonons with their ground state (2 atoms, 15×15×15 k-mesh): 1.7 min on 32 vCPUs (AMD EPYC).", "Our DFT code, r²SCAN single point with band energies (2 atoms, 9×9×9 k-mesh, bands at 132 k-points): 5 s on 4 vCPUs (AMD EPYC).", "Together these used 56 vCPU-minutes."]}}